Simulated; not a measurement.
{"formula": "MgHf2Zn6", "space_group": "P6/mmm", "property": "magnetic moments under pressure", "method": {"name": "r²SCAN, from cells of slightly less and more volume with the shape and atoms relaxed, at 0 K", "program": "dft", "known_error": "In our tests of r²SCAN on three strongly magnetic metals, the net moment's fall with pressure was within 12% of the measured one in two of them, but three times too small in YFe₂, and in 29 crystals whose d ln m/d ln V was 1 or more, another meta-GGA found no magnetic order in half, and typically differed by a factor of two in the rest."}, "notes": ["The values leave out spin–orbit coupling."], "caution": "The crystal's structure or ground state is in some doubt; see the notes after the results.", "values": {"log_moment_slope_with_log_volume": 2.25, "hydrostatic_bulk_modulus_GPa": 101}, "structure": {"cell": {"a": 7.464, "c": 3.08}, "sites": [["Mg", "1a", 0, 0, 0], ["Hf", "2c", "1/3", "2/3", 0], ["Zn", "6k", 0.3346, 0, 0.5]], "relaxed_in": "r²SCAN", "starting_structure": "a calculated one from the Alexandria database"}, "ground_state": {"method": "r²SCAN", "program": "dft", "energy_above_hull_meV_per_atom": 37, "magnetic_order": "antiferromagnetic", "kind_of_order_is_decided_in_this_method": false}, "notes_on_the_results": {"notes": ["With 2% less and more volume (steps of 0.02 in ln V), and the shape and atoms relaxed, in the same magnetic order, the pressure changes by +2.11 and −1.94 GPa, which is a bulk modulus of 101 GPa. Each 1% of volume changes a by 0.30% and c by 0.41%.", "The integral of the spin density's size, which is 0.06 μB per atom, changes by −5.50% when squeezed and by +3.50% when stretched, so d ln m/d ln V is 2.25.", "The remaining notes are on the crystal's structure and ground state.", "The magnetic order is undecided, since the lowest states are too close to rank with confidence. Only some starts reach its moments, and DFT often gives such a metal moments that the real one lacks, so this one's may not be real."]}, "run_times": {"this_property": ["r²SCAN relaxation in a fixed cell, 7 runs (9 atoms, 784 k-points, spin-polarised): from 26 s (2 steps) to 37 s (3 steps) on 16 vCPUs (AMD EPYC), summing to 3.8 min."]}}